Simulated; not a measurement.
{"formula": "Ca3SnI8", "space_group": "R-3m", "property": "Bader charges", "method": {"name": "r²SCAN+rVV10, with Bader's analysis of the density", "program": "our DFT code", "known_error": "In our tests on over 100 crystals, our DFT code's and VASP's mean charges of an element differed by 0.01 e in the median, and by about 0.3 e at most, in perchlorates, where our DFT code's match a calculation with all the electrons."}, "notes": ["Sites are numbered by element in the order of the structure's list, and are given only where an element's atoms differ by 0.05 e or more.", "A Bader charge is not an oxidation state: in a salt it's usually smaller, and in an alloy it also counts how the atoms share the space.", "Our own script averages the atoms' charges, and gives any maximum of the density on a bond between two like atoms of a non-metal or metalloid to those atoms.", "The values leave out spin–orbit coupling.", "The remaining notes are on the crystal's structure and ground state.", "The gap of a halide in r²SCAN+rVV10 is typically 25 to 35% too narrow, by our tests.", "With spin–orbit coupling a gap in r²SCAN+rVV10 is usually too narrow, so it needn't be nearer the real one than the gap without."], "values": {"mean_charges_e": {"Ca": 1.52, "Sn": 0.96, "I": -0.69}, "charges_of_unlike_sites_e": {"I1": -0.48, "I2": -0.76, "I3": -0.76, "I4": -0.76}, "mean_basin_volumes_Å3": {"Ca": 14.5, "Sn": 25.1, "I": 51.6}}, "structure": {"cell": {"a": 4.47, "c": 83.996}, "sites": [["Ca", "3a", 0, 0, 0], ["Ca", "6c", 0, 0, 0.083], ["Sn", "3b", 0, 0, 0.5], ["I", "6c", 0, 0, 0.1889], ["I", "6c", 0, 0, 0.2714], ["I", "6c", 0, 0, 0.3544], ["I", "6c", 0, 0, 0.4374]], "relaxed_in": "r²SCAN+rVV10", "starting_structure": "a calculated one, made by putting other elements into a structure from the Materials Project or the Crystallography Open Database and relaxing it with the learned potential PET-OMat"}, "ground_state": {"method": "r²SCAN+rVV10", "program": "our DFT code", "energy_above_hull_meV_per_atom": 1, "magnetic_order": "none"}, "run_times": {"this_property": ["Our DFT code, r²SCAN+rVV10 single point with Bader charges (12 atoms, 100 k-points): 22 s on 4 vCPUs (AMD EPYC)."]}}